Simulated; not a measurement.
{"material": "amorphous SiO₂/largely crystalline HfO₂ with an oxide layer of 50% Al and 50% Be, at 3.6×10¹⁴ cations/cm²", "family": "thinner and thicker dipole layers between amorphous silica and largely crystalline hafnia", "design": {"dopant": "Be", "codopant": "Al", "share": 50, "cations": 4}, "added_cations_1e14_per_cm2": {"Al": 1.81, "Be": 1.81}, "method": "Learned potentials made this structure. NEP89 quenched the two films, and PET-MAD relaxed them, and then, with every mass set to 25 u, melted the middle of the stack at 5000 K, held it at 3200 K for 4.5 ps, cooled it to 1400 K in 9 ps and then to 100 K, and relaxed it. r²SCAN at 500 eV (PAW, Γ point, dipole correction) then relaxed it for up to 12 steps, towards 0.12 eV/Å. Atoms tagged 0 stayed where the potentials put them, and those tagged 2 moved as one body. The undoped stacks' and crystalline oxides' values were calculated beforehand in the DFT code, with the same PAW files. A threshold shift is the vacuum step of a blank, which is the same stack with a layer of HfO₂, less this stack's. The blank's layer has as many cations as this one. What HSE06 adds to the blank is taken from a blank with eight. No cell was tested for whether bonds still join the silica to the hafnia.", "check_against_measurements": "At this dose the method failed its check. With La, Al and Y, mean shifts from the blank were 0.165 V off, where predicting no shift gives 0.166, though the three came out in the measured order. From the stack with no layer, which wasn't the check's zero, they were 0.05 V off. The measured values were interpolated or scaled from other doses, and the other elements and quantities are unchecked at this one. Measured with Al alone, in other stacks: +40 mV for each 10¹⁴/cm² (Suarez-Segovia et al., IEEE Electron Device Letters), and +0.12 V for 0.56 nm of its oxide (Zheng et al., IEEE Transactions on Electron Devices, 2022). No measured shift was compared for Be.", "limits": "There is no silicon channel, gate metal or fixed charge, and the layer was put at the interface by hand. The potentials have no explicit long-range electrostatics. PET-MAD's energies favour large dipoles more than r²SCAN's do, so it probably exaggerates differences between layers. The slab's free faces can set its gap. The melt's height is fixed by an assumed volume for each oxide, which the added thickness mostly repeats.", "note": "This is one small glass. Its step scatters from glass to glass by 0.6 to 1.2 V, depending on the layer, so only the mean of many is a prediction. A state's shares are as the DFT code divides it among the atoms, and another division would give other shares.", "zero_of_the_shifts": "The blank only adds HfO₂ to HfO₂, which should shift nothing, yet its vacuum step lies 0.21 ± 0.05 V from that of the stack with no layer, for an unknown cause. So the zero of these shifts is unsure by about that much, and those from the blank were mostly more negative than the measured ones.", "threshold_shift_of_all_cells_V": {"mean": 0.135, "standard_error": 0.071, "cells": 126, "mean_from_the_stack_with_no_layer": 0.341}, "r2SCAN": {"vacuum_step_hafnia_less_silica_eV": -2.013, "slab_gap_eV": 3.432, "highest_filled_state_shares": {"O": 0.95, "Si": 0.04, "Hf": 0.0, "Be": 0.01, "Al": 0.0}, "lowest_empty_state_shares": {"O": 0.49, "Si": 0.0, "Hf": 0.5, "Be": 0.0, "Al": 0.0}, "threshold_shift_V": 1.09, "largest_force_left_eV_per_angstrom": 0.083, "dopants": {"Al": {"effective_coordination_number": 3.95, "oxygen_bond_angstrom": 1.77, "share_of_its_oxygens_on_Si": 0.43, "share_of_its_oxygens_on_Hf": 0.71}, "Be": {"effective_coordination_number": 2.94, "oxygen_bond_angstrom": 1.544, "share_of_its_oxygens_on_Si": 0.83, "share_of_its_oxygens_on_Hf": 0.33}}, "Si_O_Si_bridges": 41, "oxygens_on_one_Si": 14, "O_O_bonds": 0}, "structure_from_the_learned_potentials": {"cell_angstrom": [10.5, 10.5, 28.0], "elements": "O O Si Si Si O O O Si O O Si O O Si O Si O Si Si O O O O O Si O Si O O O O Si O Si Si O O Si O O O O Si O O O O O O Si O O Si O O O O O O Si O Si O Si Si O O O Si Si O O O O O O O Hf O O Hf O Hf O Hf Hf O Hf O Hf Hf O O Hf O O O Hf O O O O O O Hf O O Hf O O Hf O O Hf O Hf O Hf O Hf Hf Hf O Hf O Hf O O O Hf O O O O O O O O O Hf O O Hf Be O Al O O O Be Al O", "tags": "111000111001100110111010000111100000001000100111101011110011111010111000221111211121221112211211222122211221112111112111122122111212121122111112111111111", "positions_angstrom": [[6.818, 0.595, 11.115], [4.257, 4.697, 12.758], [2.24, 9.898, 13.676], [5.177, 0.056, 7.172], [10.236, 8.836, 7.557], [8.065, 0.122, 8.871], [3.866, 2.995, 15.365], [3.5, 9.762, 10.285], [9.145, 2.975, 10.616], [1.141, 4.42, 7.951], [4.697, 5.555, 5.991], [1.405, 4.924, 13.787], [10.4, 3.956, 10.861], [2.021, 5.082, 5.586], [1.091, 3.98, 6.385], [2.336, 8.951, 12.384], [8.188, 0.676, 12.012], [6.965, 6.523, 7.134], [10.166, 0.09, 10.074], [6.258, 3.694, 9.549], [0.96, 6.206, 9.792], [5.476, 10.496, 8.735], [7.962, 6.948, 9.491], [4.266, 1.364, 6.772], [8.49, 2.088, 7.142], [3.159, 6.142, 6.117], [2.283, 10.496, 5.801], [6.659, 0.745, 9.51], [10.413, 4.842, 14.586], [2.414, 5.546, 14.89], [5.177, 3.508, 10.677], [9.384, 10.019, 6.762], [2.674, 8.983, 6.315], [4.204, 9.258, 6.892], [2.622, 1.268, 6.785], [8.585, 3.684, 6.798], [8.774, 4.814, 7.978], [2.877, 6.382, 7.704], [2.598, 0.643, 9.953], [6.706, 0.15, 6.565], [2.934, 7.616, 5.433], [1.292, 8.655, 7.146], [8.639, 2.259, 12.033], [8.154, 0.487, 7.293], [1.854, 2.555, 6.206], [9.277, 10.188, 11.372], [2.995, 4.596, 9.718], [5.68, 1.768, 13.791], [7.832, 3.828, 10.124], [9.471, 7.399, 7.365], [7.091, 7.489, 13.722], [7.084, 4.106, 6.207], [6.423, 5.795, 11.278], [0.228, 5.538, 11.085], [9.711, 1.696, 9.758], [4.198, 7.235, 11.524], [10.009, 3.853, 5.952], [5.543, 4.683, 8.355], [4.91, 9.508, 12.609], [9.276, 6.146, 11.503], [7.801, 6.678, 11.076], [5.78, 6.551, 13.635], [3.786, 8.837, 11.626], [2.164, 1.002, 8.344], [5.077, 6.016, 12.24], [2.068, 5.464, 8.767], [1.179, 5.721, 12.413], [3.205, 1.953, 10.66], [1.496, 2.973, 16.592], [8.352, 6.4, 7.997], [6.032, 5.204, 6.881], [10.206, 9.215, 9.138], [9.249, 3.383, 20.923], [1.743, 10.244, 20.304], [9.814, 1.69, 18.958], [8.363, 6.908, 14.545], [9.541, 1.923, 14.972], [6.451, 9.389, 18.196], [3.186, 8.644, 20.752], [4.446, 6.919, 16.925], [7.21, 7.071, 17.226], [7.514, 9.053, 16.428], [9.827, 8.727, 22.567], [5.503, 3.619, 19.337], [1.774, 1.649, 22.229], [2.954, 1.607, 20.566], [7.377, 2.077, 14.894], [4.776, 5.757, 19.632], [3.748, 2.857, 13.433], [4.003, 3.426, 20.718], [8.56, 1.464, 20.718], [0.49, 0.012, 18.651], [10.386, 8.645, 18.479], [6.684, 4.8, 21.463], [5.741, 0.103, 19.686], [9.76, 6.335, 16.642], [9.64, 7.077, 20.681], [7.086, 7.79, 22.494], [5.811, 6.664, 21.542], [6.465, 2.214, 8.881], [9.754, 10.219, 20.427], [1.378, 3.599, 20.429], [1.854, 8.695, 22.382], [7.296, 3.83, 15.823], [0.738, 10.195, 14.077], [0.5, 6.97, 22.142], [1.597, 6.859, 20.444], [1.976, 1.803, 18.763], [5.638, 7.37, 18.516], [1.92, 5.092, 18.392], [1.766, 5.074, 22.452], [3.377, 1.968, 17.038], [3.196, 9.061, 14.761], [9.257, 9.729, 16.043], [8.162, 5.052, 17.166], [6.807, 0.54, 15.931], [8.593, 5.287, 20.683], [4.529, 1.558, 18.86], [0.535, 3.391, 18.454], [6.532, 8.76, 14.682], [0.418, 6.78, 18.28], [2.897, 5.22, 20.743], [0.386, 3.432, 22.123], [4.198, 0.226, 16.36], [8.256, 8.587, 21.089], [9.769, 1.467, 22.41], [2.975, 8.92, 16.779], [9.785, 5.14, 18.974], [1.656, 10.338, 17.052], [7.253, 10.38, 21.086], [3.138, 5.44, 16.722], [9.79, 5.258, 22.464], [3.5, 8.697, 18.733], [5.27, 8.435, 20.305], [7.276, 7.024, 20.008], [1.876, 7.205, 16.954], [3.815, 6.81, 21.804], [4.181, 0.068, 20.99], [9.651, 3.66, 16.975], [7.229, 4.551, 18.825], [5.036, 10.386, 14.384], [6.768, 1.981, 19.859], [4.273, 3.832, 17.719], [0.561, 10.317, 22.016], [9.6, 6.192, 15.09], [1.164, 0.297, 10.607], [0.074, 3.243, 15.51], [3.179, 0.781, 13.638], [1.758, 3.347, 13.612], [7.544, 7.877, 12.196], [3.703, 3.383, 10.252], [9.709, 0.174, 14.634], [8.168, 0.317, 13.601]]}, "structure_after_r2SCAN": {"cell_angstrom": [10.5, 10.5, 28.0], "elements": "O O Si Si Si O O O Si O O Si O O Si O Si O Si Si O O O O O Si O Si O O O O Si O Si Si O O Si O O O O Si O O O O O O Si O O Si O O O O O O Si O Si O Si Si O O O Si Si O O O O O O O Hf O O Hf O Hf O Hf Hf O Hf O Hf Hf O O Hf O O O Hf O O O O O O Hf O O Hf O O Hf O O Hf O Hf O Hf O Hf Hf Hf O Hf O Hf O O O Hf O O O O O O O O O Hf O O Hf Be O Al O O O Be Al O", "tags": "111000111001100110111010000111100000001000100111101011110011111010111000221111211121221112211211222122211221112111112111122122111212121122111112111111111", "positions_angstrom": [[6.752, 0.6, 11.085], [4.049, 4.784, 12.518], [1.948, 9.978, 13.423], [5.177, 0.056, 7.172], [10.236, 8.836, 7.557], [8.065, 0.122, 8.871], [3.562, 2.838, 15.015], [3.409, 9.893, 10.218], [9.078, 3.033, 10.603], [1.141, 4.42, 7.951], [4.697, 5.555, 5.991], [1.298, 5.132, 13.58], [10.306, 4.048, 10.845], [2.021, 5.082, 5.586], [1.091, 3.98, 6.385], [2.108, 8.96, 12.186], [8.111, 0.694, 11.973], [6.965, 6.523, 7.134], [10.083, 0.121, 10.038], [6.235, 3.684, 9.521], [0.881, 6.242, 9.669], [5.476, 10.496, 8.735], [7.899, 6.98, 9.462], [4.266, 1.364, 6.772], [8.49, 2.088, 7.142], [3.159, 6.142, 6.117], [2.283, 10.496, 5.801], [6.65, 0.754, 9.487], [10.269, 5.164, 14.32], [2.305, 5.748, 14.674], [5.146, 3.42, 10.627], [9.384, 10.019, 6.762], [2.674, 8.983, 6.315], [4.204, 9.258, 6.892], [2.622, 1.268, 6.785], [8.585, 3.684, 6.798], [8.774, 4.814, 7.978], [2.877, 6.382, 7.704], [2.496, 0.742, 9.959], [6.706, 0.15, 6.565], [2.934, 7.616, 5.433], [1.292, 8.655, 7.146], [8.528, 2.297, 12.002], [8.154, 0.487, 7.293], [1.854, 2.555, 6.206], [9.208, 10.216, 11.344], [2.998, 4.658, 9.746], [5.426, 1.876, 13.429], [7.77, 3.898, 10.128], [9.471, 7.399, 7.365], [6.776, 7.594, 13.642], [7.084, 4.106, 6.207], [6.292, 5.865, 11.241], [0.121, 5.649, 10.977], [9.635, 1.751, 9.752], [4.033, 7.315, 11.29], [10.009, 3.853, 5.952], [5.543, 4.683, 8.355], [4.697, 9.541, 12.525], [9.177, 6.24, 11.468], [7.682, 6.741, 11.048], [5.409, 6.752, 13.503], [3.607, 8.888, 11.506], [2.164, 1.002, 8.344], [4.866, 6.121, 12.08], [2.068, 5.464, 8.767], [1.13, 5.946, 12.22], [3.044, 2.081, 10.736], [1.099, 3.39, 16.331], [8.352, 6.4, 7.997], [6.032, 5.204, 6.881], [10.206, 9.215, 9.138], [8.726, 3.819, 20.592], [1.22, 10.679, 19.973], [9.278, 2.134, 18.616], [7.91, 6.719, 14.439], [9.282, 2.238, 14.728], [6.097, 9.806, 17.981], [2.663, 9.08, 20.421], [4.056, 7.405, 16.676], [6.884, 7.55, 16.957], [7.229, 9.548, 16.288], [9.305, 9.163, 22.236], [4.995, 4.067, 18.97], [1.251, 2.084, 21.898], [2.432, 2.043, 20.235], [7.076, 2.336, 14.514], [4.285, 6.19, 19.302], [3.476, 2.894, 13.034], [3.48, 3.861, 20.387], [8.037, 1.9, 20.387], [-0.032, 0.46, 18.249], [10.112, 9.038, 18.228], [6.161, 5.236, 21.132], [5.223, 0.54, 19.382], [9.437, 6.714, 16.343], [9.117, 7.513, 20.35], [6.563, 8.226, 22.163], [5.288, 7.1, 21.211], [6.5, 2.22, 8.846], [9.231, 10.654, 20.096], [0.856, 4.035, 20.098], [1.332, 9.131, 22.051], [6.901, 4.076, 15.388], [0.458, 10.275, 13.92], [-0.023, 7.406, 21.811], [1.074, 7.295, 20.113], [1.422, 2.213, 18.488], [5.289, 7.773, 18.211], [1.496, 5.512, 18.188], [1.243, 5.51, 22.121], [2.882, 2.166, 16.705], [2.892, 9.209, 14.547], [9.031, 10.324, 16.154], [7.675, 5.487, 16.636], [6.442, 0.849, 15.642], [8.07, 5.723, 20.352], [4.005, 1.963, 18.521], [0.042, 3.813, 18.151], [6.367, 8.936, 14.556], [0.004, 7.146, 18.022], [2.374, 5.656, 20.412], [-0.137, 3.868, 21.792], [3.883, 0.351, 16.194], [7.733, 9.022, 20.758], [9.247, 1.903, 22.079], [2.492, 9.297, 16.522], [9.306, 5.544, 18.684], [1.328, 10.926, 16.71], [6.73, 10.816, 20.755], [2.773, 5.885, 16.554], [9.267, 5.694, 22.132], [2.87, 9.115, 18.465], [4.747, 8.871, 19.974], [6.78, 7.433, 19.71], [1.447, 7.54, 16.642], [3.293, 7.246, 21.473], [3.658, 0.504, 20.659], [9.212, 4.12, 16.618], [6.649, 5.045, 18.292], [4.719, 10.57, 14.218], [6.236, 2.435, 19.534], [3.801, 4.228, 17.337], [0.039, 10.753, 21.685], [9.38, 6.414, 14.829], [1.064, 0.403, 10.605], [-0.284, 3.61, 15.248], [2.877, 0.847, 13.323], [1.559, 3.555, 13.362], [7.386, 7.948, 12.156], [3.684, 3.434, 10.214], [9.552, 0.49, 14.587], [8.038, 0.387, 13.56]]}, "run_times": ["melt and quench of 2 cells with the learned potential PET-MAD, 64 runs (153 atoms): 2,022 to 5,559 s each on 4 vCPUs (AMD EPYC, Intel Xeon).", "r²SCAN relaxation, 128 runs (153 atoms): 87 to 717 s each on 16 vCPUs (AMD EPYC, Intel Xeon).", "HSE06 single point, 4 runs (153 atoms): 352 to 826 s each on 16 vCPUs (AMD EPYC, Intel Xeon)."]}